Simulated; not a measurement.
{"formula": "Pd6CuTe", "space_group": "C2/m", "property": "orbital make-up of the electronic states", "method": {"name": "r²SCAN, with Löwdin's projections of the states", "program": "our DFT code", "known_error": "In our tests on 61 crystals, our DFT code and VASP agreed within 0.05 eV on a centre and 1 point on a share nine times in ten, but another choice of orbitals often changes a share by 10 to 60% of itself, and typically moves a centre by 0.1 eV, or by 0.3 for an early metal's d and 0.7 for a metal's p."}, "notes": ["Our DFT code projects the states on free atoms' orbitals, made orthogonal by Löwdin's method, and our own script averages over energy, so counts and shares are approximate.", "A shell's centre is the mean energy of the middle 80% of its filled states, over all its element's atoms, and its marks are the means around their 10% and 90% points. Its count includes its share of the bonds, so a formally empty shell has one too.", "Energies are from the Fermi level, and states are counted down to −12 eV, or −17 for Te 5s and Te 5p. A shell may have gaps between its marks, so its centre is a mean and needn't be a level. Weight in a distant band can pull a mark far out, and the centre too.", "Densities of states are of both spins, and are converged to about 5%, except beside narrow peaks and in dips. Those at the Fermi level are averaged over about 0.1 eV, so beside a steep edge they take in its tail.", "The rest of the states lies in shells that aren't named, such as most elements' outer s, or in no orbital, as between the atoms. Most metals' empty p shells aren't projected on, so their neighbours' counts and shares take in part of that weight.", "These states are calculated without spin–orbit coupling, which would split Te 5p."], "structure": {"cell": {"a": 8.561, "b": 4.106, "c": 7.898, "beta": 117.7}, "sites": [["Pd", "4i", 0.2399, 0, 0.8754], ["Pd", "4i", 0.2494, 0, 0.3694], ["Pd", "4i", 0.4975, 0, 0.7698], ["Cu", "2a", 0, 0, 0], ["Te", "2c", 0, 0, 0.5]], "relaxed_in": "r²SCAN", "starting_structure": "a calculated one from the Alexandria database"}, "values": {"filled_shells": {"Pd 4d": {"electrons_per_atom": 9.4, "centre_eV": -2.65, "lower_mark_eV": -4.7, "upper_mark_eV": -0.7}, "Cu 3d": {"electrons_per_atom": 9.8, "centre_eV": -1.93, "lower_mark_eV": -3.5, "upper_mark_eV": -0.8}, "Te 5s": {"electrons_per_atom": 1.7, "centre_eV": -12.64, "lower_mark_eV": -13.5, "upper_mark_eV": -4.1}, "Te 5p": {"electrons_per_atom": 3.8, "centre_eV": -5.45, "lower_mark_eV": -6.9, "upper_mark_eV": -1.4}}, "states_at_the_fermi_level_per_eV_per_atom": 0.42, "mean_states_per_eV_per_atom_in_ranges_from_the_fermi_level": {"−1.5 to 0 eV": 1.54, "−0.3 to 0 eV": 0.57, "0 to 0.3 eV": 0.48, "0 to 1.5 eV": 0.36}, "shares_at_the_fermi_level_percent": {"Pd 4d": 66, "Te 5p": 12, "Cu 3d": 5, "Te 5s": 3, "the rest": 14}, "states_at_the_fermi_level_per_eV_per_atom_of_its_element": {"Pd 4d": 0.37, "Cu 3d": 0.15, "Te 5s": 0.11, "Te 5p": 0.4}}, "ground_state": {"method": "r²SCAN", "program": "our DFT code", "energy_above_hull_meV_per_atom": 31, "magnetic_order": "none"}, "notes_on_the_results": {"notes": ["Within 1.5 eV of the Fermi level the density of states, per eV and atom and averaged over about 0.1 eV, is highest (2.24) at the lower end of that range. Within 1.5 eV of the Fermi level it is lowest (0.24) at +1.35 eV."]}, "run_times": {"this_property": ["Our DFT code, r²SCAN single point with density of states (8 atoms, 10×10×10 k-mesh, 18×18×18 k-mesh for the density of states): 88 s on 16 vCPUs (AMD EPYC)."]}}